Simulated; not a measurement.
{"formula": "HfFeRuSi", "space_group": "F-43m", "property": "orbital make-up of the electronic states", "method": {"name": "r²SCAN, with Löwdin's projections of the states", "program": "our DFT code", "known_error": "In our tests on 61 crystals, our DFT code and VASP agreed within 0.05 eV on a centre and 1 point on a share nine times in ten, but another choice of orbitals often changes a share by 10 to 60% of itself, and typically moves a centre by 0.1 eV, or by 0.3 for an early metal's d and 0.7 for a metal's p."}, "notes": ["Our DFT code projects the states on free atoms' orbitals, made orthogonal by Löwdin's method, and our own script averages over energy, so counts and shares are approximate.", "A shell's centre is the mean energy of the middle 80% of its filled states, over all its element's atoms, and its marks are the means around their 10% and 90% points. Its count includes its share of the bonds, so a formally empty shell has one too.", "Energies are from the valence-band top, and states are counted down to −12 eV, or −17 for Hf 5d and Si 3p. A shell may have gaps between its marks, so its centre is a mean and needn't be a level. Weight in a distant band can pull a mark far out, and the centre too.", "The shares of the highest filled and the lowest empty state are means over any states that are degenerate with them. Those within 0.3 eV can differ, since a flatter band nearby can outweigh that state.", "The rest of the states lies in shells that aren't named, such as most elements' outer s, or in no orbital, as between the atoms. Most metals' empty p shells aren't projected on, so their neighbours' counts and shares take in part of that weight.", "These states are calculated without spin–orbit coupling, which would split Hf 5d.", "The remaining notes are on the crystal's structure and ground state.", "r²SCAN puts the magnetic metals Cr, Fe and Co too low in energy beside many of their compounds, so one that has been made can seem unstable, most of all where that element is among its competing phases.", "In an intermetallic compound, boride, carbide or silicide of a transition metal, the gap in r²SCAN can be too wide as well as too narrow."], "structure": {"cell": {"a": 6.019}, "sites": [["Hf", "4a", 0, 0, 0], ["Fe", "4c", 0.25, 0.25, 0.25], ["Ru", "4d", 0.75, 0.75, 0.75], ["Si", "4b", 0.5, 0.5, 0.5]], "relaxed_in": "r²SCAN", "starting_structure": "a calculated one from the Open Quantum Materials Database"}, "values": {"filled_shells": {"Hf 5d": {"electrons_per_atom": 3.1, "centre_eV": -3.29, "lower_mark_eV": -7.0, "upper_mark_eV": -1.4}, "Fe 3d": {"electrons_per_atom": 7.0, "centre_eV": -1.65, "lower_mark_eV": -3.7, "upper_mark_eV": -0.8}, "Ru 4d": {"electrons_per_atom": 7.5, "centre_eV": -3.05, "lower_mark_eV": -5.3, "upper_mark_eV": -1.2}, "Si 3p": {"electrons_per_atom": 2.8, "centre_eV": -4.45, "lower_mark_eV": -6.3, "upper_mark_eV": -1.7}}, "shares_within_0.3_eV_of_the_valence_band_top_percent": {"Fe 3d": 38, "Hf 5d": 30, "Ru 4d": 20, "Si 3p": 2, "the rest": 9}, "shares_within_0.3_eV_of_the_conduction_band_bottom_percent": {"Fe 3d": 61, "Ru 4d": 28, "Si 3p": 5, "Hf 5d": 5, "the rest": 1}, "shares_of_the_highest_filled_state_percent": {"Hf 5d": 41, "Fe 3d": 30, "Ru 4d": 18, "the rest": 11}, "shares_of_the_lowest_empty_state_percent": {"Fe 3d": 67, "Ru 4d": 32}}, "ground_state": {"method": "r²SCAN", "program": "our DFT code", "energy_above_hull_meV_per_atom": 198, "magnetic_order": "none"}, "run_times": {"this_property": ["Our DFT code, r²SCAN single point with density of states (4 atoms, 9×9×9 k-mesh, 16×16×16 k-mesh for the density of states): 13 s on 4 vCPUs (AMD EPYC)."]}}